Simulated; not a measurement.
{"formula": "TiMnGe", "space_group": "P-62m", "property": "optical response and colour of a metal", "method": {"name": "r²SCAN", "program": "dft", "known_error": "In our tests on 21 metals, its reflectance near 633 nm missed the measured one by 4 percentage points in the median, but by 19 to 28 in copper, TiN and AuAl₂, and in an earlier test by 38 in VN."}, "notes": ["The spectrum is that of independent particles, without local fields or spin–orbit coupling. The free electrons' damping isn't calculated, but taken as 0.1 eV. The transitions between bands are smeared by 0.1 eV, and their lifetimes, which would smooth peaks and dips, are left out.", "A reflectance is a flat surface's at normal incidence, and the colour is that of its mirror reflection in daylight. They and ε are means over polarisations. The film is free-standing and has that mean ε, and the sunlight is AM1.5G. The sphere is far smaller than the wavelength, and a value for a range is a mean over photon energy.", "These are the figures of the magnetic order that is given, and can change much with that order. The plasma energy and colour can be far off if the moments are false.", "The lowest plasmon is taken as the first energy at which ε₁ rises through zero with an ε₂ under 2, or under 5 if that zero is sharp. The strongest peak of energy loss can lie far higher. Over 8 eV ε₁ often grazes zero, so the plasmon can be many eV wide, and another zero could have counted. Its energy hasn't been tested against measurement.", "The remaining notes are on the crystal's structure and ground state.", "r²SCAN can give a metal moments that are too large, or that the real one lacks, and can choose the wrong order.", "r²SCAN's large moments on Mn made several metals' volumes over 5% too large in our tests."], "caution": "The crystal's structure or ground state is in some doubt; see the notes after the results.", "structure": {"cell": {"a": 6.621, "c": 3.616}, "sites": [["Ti", "3f", 0.4133, 0, 0], ["Mn", "3g", 0.7465, 0, 0.5], ["Ge", "1a", 0, 0, 0], ["Ge", "2d", "1/3", "2/3", 0.5]], "relaxed_in": "r²SCAN", "starting_structure": "a guess, made by putting other elements into another crystal's structure, and relaxing or resizing it with learned potentials"}, "values": {"unscreened_plasma_energy_of_free_electrons_eV": 2.27, "least_unscreened_plasma_energy_over_polarisations_eV": 1.55, "polarisation_of_plasmon_and_onset": "along c", "lowest_plasmon_eV": 18.0, "interband_onset_eV": null, "reflectance_percent": {"450 nm": 48, "550 nm": 48, "633 nm": 58, "650 nm": 57}, "permittivity_at_633_nm": {"ε1": -0.15, "ε2": 27}, "interband_ε2": {"0.5 eV": 38, "0.75 eV": 32, "1 eV": 29, "1.25 eV": 26, "1.5 eV": 23, "2 eV": 25, "3 eV": 14, "5 eV": 9.3}, "plasmonic_quality_−ε1/ε2_at_633_nm": 0.01, "colour_CIELAB": {"L*": 76, "a*": 8, "b*": 3, "C*": 8}, "sunlight_absorbed_by_an_opaque_piece_percent": 47, "daylight_through_a_10_nm_film_percent": 26, "width_of_hyperbolic_range_eV": 0.0, "absorption_of_a_small_sphere_in_water_um2_per_um3": {"400 to 700 nm": 14, "700 to 1350 nm": 4.5}, "mean_interband_ε2_from_800_to_2500_nm": 28}, "ground_state": {"method": "r²SCAN", "program": "dft", "energy_above_hull_meV_per_atom": 0, "magnetic_order": "ferrimagnetic"}, "notes_on_the_results": {"notes": ["The free electrons' plasma energy is 2.27 eV (1.5 across c and 3.3 along c). The plasmon is given for light polarised along c, where the crystal conducts best. That polarisation's ε₁ first rises through zero at 1.08 eV, but with an ε₂ of 19 that is too damped to count as a plasmon. The lowest zero that is sharp, or has little loss, is the plasmon at 18.00 eV.", "For light polarised along c, the ε₂ of the transitions between bands is already over 1 at 0.3 eV, the lowest energy that is looked at, so no onset is given. A clear window, in which it stays under 1 just above the plasmon, is looked for only where the plasmon lies under 5 eV.", "At 633 nm, by axis, ε is −1.4 + 30i across c and 2.3 + 22i along c. Depending on the polarisation, it reflects 61% across c and 53% along c, a contrast of 7 points by the unrounded values.", "The absorption of a small sphere of it in water has no strong, clear peak between 0.5 and 5 eV, but rises to 47 μm² per μm³ by 5 eV. The sphere's plasmon needs ε₁ near −3.5 and a small ε₂.", "From 2.81 eV to 3.92 eV, ε₁ is negative for one polarisation and positive for another, and that is the widest of several such stretches. But to count as hyperbolic it has to be larger in size than ε₂ in both, and no such range is 0.05 eV wide. Within that stretch it comes nearest at 3.39 eV, where ε is −2.3 + 12i across c and 2.5 + 13i along c.", "The remaining notes are on the crystal's structure and ground state.", "Learned potentials relaxed some other structures of this formula and put them higher, and DFT didn't calculate them, so one may still be lower."]}, "run_times": {"this_property": ["r²SCAN single point with independent-particle optics (9 atoms, 896 k-points, 139 bands, k·p interpolation between the k-points, spin-polarised): 3.3 min on 4 vCPUs (AMD EPYC)."]}}